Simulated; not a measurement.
{"material": "amorphous Si₂₂Se₇₈", "family": "selector and phase-change alloys", "design": {"base": "Se", "second": "Si", "second_percent": 22, "third": null, "third_percent": 0, "fourth": null, "fourth_percent": 0}, "nominal_atomic_percent": {"Se": 78.0, "Si": 22.0}, "method": "A learned potential (a NEP) cooled 6 melts of about 100 atoms (starting temperature 1200 K) at 0.7 K/ps, under 0.3 GPa, and another, PET-MAD, annealed them. r²SCAN+rVV10 then relaxed each glass's atoms and volume at 0 K. The melts were cooled under a load, which was chosen to bring six trial glasses near their measured densities. So fast a quench leaves more disorder than a real glass has, and the composition may really crystallise or unmix. VASP then calculated the cells in r²SCAN+rVV10 at one k-point, without spin. A cell counts as relaxed if no force is over 0.15 eV/Å. A learned potential proposes how the ions follow a strain or a field, and directions in which it slides are pinned. That can leave one cell's modulus a fifth too high. The moduli are Voigt's averages, an upper bound. Neighbours are counted within 0.4 Å of the sum of their covalent radii but not across four-membered rings, and their means are over the atoms. The mean bond length averages each kind of bond's median. The formation energy is from the elements' crystals and molecules, whose runs had their own cutoff and k-meshes, with no correction. The electrons' responses are plain r²SCAN's. The spectrum is of independent electrons on a finer mesh, with the empty bands raised by HSE06's shift. Tauc's line is fitted where α is 100,000 to 400,000 per cm. The index is at 1550 nm, from that spectrum alone. The index leaves out the defects' absorption, below the Tauc gap or under 0.25 eV in r²SCAN. A nearly gapless cell's index can be a fifth from the others'.", "check_against_measurements": {"summary": "Against measurements on chalcogenide films and glasses, this method's mean error, and its root-mean-square error in a change, were: density 3% low and 4% (32 cases, and 1 with no value); Young's modulus 14% low and 20% (32 cases); index 7% high and 11% (18 cases); dielectric constant κ 4% high and 24% (8 cases, and 2 with no value); Tauc gap 22% low and 29% (27 cases). Over amorphous materials of all sorts, they were 1% high and 2% for 50 bond lengths, and 1% high and 13% for 53 coordination numbers. Between like materials the Tauc gap did no better than predicting no change. There were too few cases to judge dielectric constant κ. No formation energy or thermal conductivity was compared.", "properties": {"density": {"bar": "met", "least_change_taken_as_resolved": "10%"}, "Young's modulus": {"bar": "missed, with an error in a change of 20%, against a bar of 13% and 44% for predicting no change", "least_change_taken_as_resolved": "22%"}, "refractive index": {"bar": "missed, with an error in a change of 11%, against a bar of 3.5% and 22% for predicting no change", "least_change_taken_as_resolved": "13%"}, "mean bond length": {"bar": "missed, with an error in a change of 2.7% among films, against a bar of 2% and 22% for predicting no change", "least_change_taken_as_resolved": "4%"}, "mean coordination number": {"bar": "missed, with an error in a change of 13% (15% among films), against a bar of 10% and 69% for predicting no change", "least_change_taken_as_resolved": "17%"}}, "failed": {"Tauc gap, between like materials": "an error in a change of 29%, against a bar of 9% and 24% for predicting no change"}}, "remarks": ["Tauc's line is fitted to the cells' mean r²SCAN spectrum of independent electrons, raised by that much, where α is 100,000 to 400,000 cm⁻¹."], "density_g_per_cm3": {"mean": 3.589, "standard_error": 0.029, "cells": 6}, "youngs_modulus_gpa": {"mean": 11.236, "standard_error": 0.652, "cells": 6}, "refractive_index": {"mean": 2.217, "standard_error": 0.012, "cells": 4}, "static_dielectric_constant": {"mean": 6.068, "standard_error": 0.087, "cells": 4}, "mean_coordination": {"mean": 2.44, "standard_error": 0.0, "cells": 6}, "mean_bond_length_angstrom": {"mean": 2.309, "standard_error": 0.0, "cells": 6}, "formation_energy_ev_per_atom": {"mean": -0.252, "standard_error": 0.001, "cells": 6}, "reuss_lower_bound_on_youngs_modulus_gpa": 8.886, "neighbours": {"Se": {"Se": {"number": 0.872, "median_distance_angstrom": 2.362}, "Si": {"number": 1.128, "median_distance_angstrom": 2.288}}, "Si": {"Se": {"number": 4.0, "median_distance_angstrom": 2.288}}}, "spectrum": {"note": "Near and below the gap it includes the defect states that so fast a quench leaves.", "photon_energy_ev": [0.9, 1.4, 1.9, 2.4, 2.9, 3.4, 3.9, 4.4, 4.9], "epsilon_2": [0.0, 0.0, 0.0, 0.346, 1.592, 2.903, 3.85, 4.48, 4.648]}, "notes_on_the_results": {"remarks": ["HSE06's highest filled and lowest empty levels at Γ, which may be a defect's, lie 2.36, 2.17, 2.37, 2.15 eV apart in the cells. It puts the six levels on each side of the gap 0.69 eV further apart, on average, than r²SCAN does.", "The cells' own indices are 2.185, 2.218, 2.245, 2.218, and those cells' mean density is 3.596 g/cm³."]}, "run_times": ["melt and quench on a learned NEP in LAMMPS, and an anneal on PET-MAD-S 1.6, 6 runs (100 atoms): 1,118 to 1,559 s each on 4 vCPUs (AMD EPYC).", "r²SCAN+rVV10 relaxation in VASP, 6 runs (100 atoms): 556 to 1,895 s each on 16 vCPUs (AMD EPYC).", "r²SCAN response to a field in VASP, 4 runs (100 atoms): 991 to 2,544 s each on 16 vCPUs (AMD EPYC, Intel Xeon).", "r²SCAN+rVV10 force constants in VASP, 4 runs (100 atoms): 548 to 1,164 s each on 16 vCPUs (AMD EPYC, Intel Xeon).", "r²SCAN+rVV10 elastic constants in VASP, 6 runs (100 atoms): 873 to 1,424 s each on 16 vCPUs (AMD EPYC).", "HSE06 levels in VASP, 4 runs (100 atoms): 132 to 187 s each on 16 vCPUs (AMD EPYC, Intel Xeon).", "r²SCAN optical spectrum in VASP, 4 runs (100 atoms): 387 to 1,063 s each on 16 vCPUs (AMD EPYC, Intel Xeon)."]}